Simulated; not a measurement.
{"formula": "BaLa4Cu5O12", "space_group": "P4/m", "property": "orbital make-up of the electronic states", "method": {"name": "r²SCAN+U (U = 3 eV on Cu), with Löwdin's projections of the states", "program": "our DFT code", "known_error": "In our tests on eleven compounds of Cr to Ni, VASP's U, which acts on other orbitals than our DFT code's, gave the d states 1 to 9 points more of the valence edge, in one made the lowest empty state another band's, and moved the d states' centre up by up to 0.4 eV and the anion's p down by up to 0.6 in the five where those were compared, while another choice of orbitals often changes a share by 10 to 60% of itself."}, "notes": ["Our DFT code projects the states on free atoms' orbitals, made orthogonal by Löwdin's method, and our own script averages over energy, so counts and shares are approximate.", "A shell's centre is the mean energy of the middle 80% of its filled states, over all its element's atoms, and its marks are the means around their 10% and 90% points. Its count includes its share of the bonds, so a formally empty shell has one too.", "What a shell has below the lowest energy that is counted, as in the 2s bands of N, O and F, is left out, so its count can be short.", "Energies are from the valence-band top, and states are counted down to −12 eV, or −17 for Ba 5p. A shell may have gaps between its marks, so its centre is a mean and needn't be a level. Weight in a distant band can pull a mark far out, and the centre too.", "The U lowers the filled states of the shell that it acts on and raises the empty ones, so these figures depend on its size.", "The shares of the highest filled and the lowest empty state are means over any states that are degenerate with them. Those within 0.3 eV can differ, since a flatter band nearby can outweigh that state.", "The rest of the states lies in shells that aren't named, such as most elements' outer s, or in no orbital, as between the atoms. Most metals' empty p shells aren't projected on, so their neighbours' counts and shares take in part of that weight.", "The empty d shell of Ba is projected on for the shares, and not for the counts.", "The d shells of Ba and La are wide enough to take in part of the neighbours' states, so their weight in the filled states can be too high.", "The f shell of La is empty in the free atom, so its count is mixed in from other states, and its weight in the filled states depends much on the projection.", "These states are calculated without spin–orbit coupling, which would split Ba 5p.", "The remaining notes are on the crystal's structure and ground state.", "In our tests on ten oxides and oxychlorides of divalent Cu, the gap in r²SCAN with a U missed measured ones by 0.4 eV on average, and was from 1.0 too narrow to 0.4 too wide.", "r²SCAN+U can choose the wrong magnetic order, or give one to a crystal that really has none."], "caution": "The crystal's structure or ground state is in some doubt; see the notes after the results.", "values": {"filled_shells": {"Ba 5p": {"electrons_per_atom": 5.9, "centre_eV": -11.74, "lower_mark_eV": -11.9, "upper_mark_eV": -11.1}, "La 5d": {"electrons_per_atom": 1.2, "centre_eV": -3.14, "lower_mark_eV": -5.4, "upper_mark_eV": -1.5}, "La 4f": {"electrons_per_atom": 0.2, "centre_eV": -2.02, "lower_mark_eV": -4.6, "upper_mark_eV": -0.9}, "Cu 3d": {"electrons_per_atom": 9.2, "centre_eV": -3.77, "lower_mark_eV": -5.5, "upper_mark_eV": -1.4}, "O 2p": {"electrons_per_atom": 5.0, "centre_eV": -2.67, "lower_mark_eV": -5.3, "upper_mark_eV": -1.0}}, "shares_within_0.3_eV_of_the_valence_band_top_percent": {"O 2p": 66, "Cu 3d": 27, "La 5d": 2, "La 4f": 1, "the rest": 5}, "shares_within_0.3_eV_of_the_conduction_band_bottom_percent": {"Cu 3d": 54, "O 2p": 30, "La 5d": 3, "La 4f": 2, "the rest": 11}, "shares_of_the_highest_filled_state_percent": {"O 2p": 70, "Cu 3d": 24, "La 5d": 1, "La 4f": 1, "the rest": 3}, "shares_of_the_lowest_empty_state_percent": {"Cu 3d": 54, "O 2p": 27, "La 5d": 3, "La 4f": 2, "the rest": 13}}, "structure": {"cell": {"a": 8.684, "c": 3.853}, "sites": [["Ba", "1a", 0, 0, 0], ["La", "4j", 0.2014, 0.3737, 0], ["Cu", "1d", 0.5, 0.5, 0.5], ["Cu", "4k", 0.0955, 0.6712, 0.5], ["O", "4j", 0.0891, 0.6513, 0], ["O", "4k", 0.1055, 0.2332, 0.5], ["O", "4k", 0.2873, 0.5526, 0.5]], "relaxed_in": "r²SCAN+U (U = 3 eV on Cu)", "starting_structure": "a calculated one from the Materials Project"}, "ground_state": {"method": "r²SCAN+U", "program": "our DFT code", "energy_above_hull_meV_per_atom": 12, "magnetic_order": "antiferromagnetic"}, "notes_on_the_results": {"notes": ["The highest energy at which Ba 5p holds most of the states is −11.35 eV, and the next band begins 4.50 eV above that.", "The remaining notes are on the crystal's structure and ground state.", "The electrons with a U may settle in several states, and this is the lowest that a search found in this cell."]}, "run_times": {"this_property": ["Our DFT code, r²SCAN+U single point with density of states, 2 runs (44 atoms, 36 k-points, 392-point k-mesh for the density of states, spin-polarised): 6.8 to 7.0 min each on 16 vCPUs (AMD EPYC).", "Of these, the runs added for the analysis of the shells (methods run: r²SCAN+U) used 1.9 vCPU-hours.", "Of these, the runs added for the analysis of the band edges (methods run: r²SCAN+U) used 1.8 vCPU-hours.", "A calculation may also rest on runs that weren't added for it."]}}